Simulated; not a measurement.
{"reaction": "[Ni(HO₂)(H₂O)₅]⁺ + HO₂⁻ ⇌ [Ni(HO₂)₂(H₂O)₄] + H₂O", "what": "Binding of HO₂⁻, to give Ni(II) with 2 × peroxide, at a net charge of 0", "ligand": {"name": "peroxide", "as_a_neutral_molecule": "H₂O₂", "SMILES_without_its_movable_protons,_and_with_its_donors_numbered": "[O-:1][O-:2]"}, "about": "An equilibrium in water at 25 °C and infinite dilution, of the sort that decides what wet etches, cleans and polishes dissolve and keep in solution. A complex here has one central atom, and is given in its lowest form found, with whatever number of bound waters that has. Ions and ligands are crossed to fill series, so many of these species would really precipitate, polymerise or react further, or form too slowly to be seen, and none of that is considered.", "series": ["Binding of HO₂⁻, to give M(II) with 2 × peroxide, at a net charge of 0", "Binding of L, with a charge of −1, to give Ni(II) with 2 × L, at a net charge of 0", "Binding of HO₂⁻, to give Ni(II) with n × peroxide, at a net charge of +2 − n"], "method": {"solvent": "There are two models of the water, both inside a continuum. The fuller one gives each solute 12 explicit outer waters, beyond any that are bound to its centre. The other has no outer waters. The continuum has no hydrogen bonds, and hydrates small or highly charged ions too weakly, so without outer waters a reaction that neutralises charge is often too favourable by many powers of ten.", "structures": "The learned potential OrbMol-v2, with a cheap continuum and corrections from DFT, searched the number of bound waters, the donors, the protons' places, the shape and the conformation. The lowest forms were then relaxed in B3LYP-D4 by PySCF, in C-PCM water with SMD's radii, with def2-SVP on H to F, def2-TZVP on heavier atoms (less the main groups' f functions), and diffuse functions on N, chalcogens and halogens. They were ranked by their free energy in ωB97M-V, the main method, less 8 kJ/mol for each bound water, which is our estimate of its gain from outer waters. The lowest was given outer waters, as were any close second and any likely form with one or two more bound waters, which may last only among outer ones. The lowest of those was then taken, by that method and the potential's vibrations, or by DFT's own where those were in doubt. It's used in every method. The model with no outer waters uses the form from which that cluster was begun, which needn't be its own lowest. Except under its clusters, a species is described below as it is with no outer waters.", "outer_waters": "The learned potential searched about 250 arrangements of the outer waters on that form, and B3LYP-D4 relaxed the whole of the likeliest cluster in which the solute keeps its protons and ligands. Its vibrations are from one-sided differences of DFT's forces, less the potential's estimate of their anharmonic error. A solute X has the chemical potential of X(H₂O)₁₂, less that of (H₂O)₁₂ at a twelfth of the liquid's concentration. One minimum so stands for the liquid's many arrangements. Bound waters may come off as it relaxes, which leaves more than 12 outer ones, and those further ones are subtracted at water's own chemical potential. The solute's conformation isn't searched again among the waters, so it may keep an inner hydrogen bond that they would really open. A free ligand, or an ion with only water's ligands, usually has the mean of two or three independent searches. Any CCSD(T) value with outer waters is ωB97M-V's, plus what CCSD(T) changes in the reaction without them, in which each proton is for this counted as H₃O⁺ less H₂O. There is none if a species has another form among the waters.", "free_energies": "All methods share the terms for nuclear motion: a rigid rotor with B3LYP-D4's unscaled harmonic vibrations, from differences of its forces, with Grimme's free-rotor entropy for modes under about 100 cm⁻¹. Small imaginary wavenumbers, which waters' nearly free turns often give, count as real. The terms include the spin's multiplicity and the symmetry number, which for a complex and its clusters is that of its donors on the nearest ideal polyhedron, halved if it's chiral and its ligand isn't. A linear complex has the whole molecule's, if that is larger. Other forms, conformers and orbital degeneracy aren't counted. Solutes are at 1 mol/L, and water is the pure liquid.", "energies": "Final energies are single points by PySCF, in the def2-TZVPD basis with density fitting, in SMD's continuum of water at 25 °C, with SMD18's radii for Br and I and at least 2 Å for each metal. Elements past Kr have def2's scalar-relativistic core potentials, and there is no other relativity, no spin–orbit coupling and no counterpoise correction. The second continuum is C-PCM, with 1.2 times the van der Waals radii (1.32 Å for H, and at least 2.4 Å for metals) and no surface tensions. The values in a vacuum are on the same structures. There most ions with two or more negative charges don't bind their last electrons, which only the basis holds in. Open shells are unrestricted. Several fillings of the centre's open shell were tried where its levels lie close.", "water": "With outer waters, a water molecule's chemical potential is the step from (H₂O)₁₂ to (H₂O)₁₃, by the means of about 16 searches of each. Without them, it's that of one molecule in the continuum, at 55.34 mol/L.", "properties": "Charges, spins and Wiberg's bond orders are of ωB97M-V's orbitals in SMD, in intrinsic atomic orbitals that are built on the free atoms' Hartree–Fock orbitals. The frontier levels are that calculation's too, where the lowest empty one is often a diffuse state, and the dipole is about the centre of mass.", "tests": "Of 464 species that were searched again with twice the starts, 13 came out over 14 kJ/mol lower with outer waters, which is 2.5 powers of ten in a constant, and 13 as much higher. The largest fall was 25 kJ/mol. Of 925 searches of outer waters on ions that had several, 1 ended over 25 kJ/mol above their middle one, or the lower of two. Such a stray is left out, but wouldn't be noticed in a complex with a ligand, which nearly always has only one. In 189 reactions with no outer waters, ωB97M-V/def2-QZVPPD was 2.9 kJ/mol from the main method on average (4.2% of their free energies' mean size). In 189 reactions with no outer waters, ωB97M-V by Psi4 was 0.9 kJ/mol from the main method on average (1.3% of their free energies' mean size).", "runs": "The runs below include those on rival forms, whose warnings needn't apply to the forms that are used."}, "results": [{"model": "with 12 outer waters", "equation": "[Ni(HO₂)(H₂O)₅]⁺ + HO₂⁻ ⇌ [Ni(HO₂)₂(H₂O)₄] + H₂O", "known_error": "Against 553 binding constants that were measured, or follow from measured constants, ωB97M-V's values with 12 outer waters were 2.5 powers of ten off on average (50% of their mean size), with a mean error of +1.8. The other methods' average misses were: PBE0-D3(BJ) 3.3, r²SCAN-D4 2.9, CCSD(T) 2.5 (on 131). Between like-charged cases that differ only in the ion or the ligand, the 2741 changes were off by 67% of their measured mean size, and 92% of the 1754 of a power of ten or more had the right sign. Within one oxidation state, the 2708 changes were off by 67% of their measured mean size, and 92% of the 1736 of a power of ten or more had the right sign. The check of ωB97M-V, whose marks were 2 powers of ten, 50% and 85%, was missed. For the 172 with a ligand that we class, like this one, as binding by two donors, the mean error was +2.3, with a standard deviation of 1.8. For the 47 with this case's charges, the mean error was +0.0, with a standard deviation of 2.1. For the 43 with this ion, the mean error was +3.4, with a standard deviation of 2.5. Too few have this ligand to give an error for those.", "scatter": "Independent searches of one solute's outer waters scatter by about 6 kJ/mol, which here is a standard deviation of about 1.5 in the value.", "log₁₀ K of binding": {"ωB97M-V": 2.2, "PBE0-D3(BJ)": 2.7, "r²SCAN-D4": 2.5}, "agreement": "The 3 methods agree in sign, and span 0.5, or 23% of ωB97M-V's value. They share the structures and the model of the water, whose errors aren't in that spread."}, {"model": "with no outer waters", "equation": "[Ni(HO₂)(H₂O)₅]⁺ + HO₂⁻ ⇌ [Ni(HO₂)₂(H₂O)₄] + H₂O", "known_error": "Against 553 binding constants that were measured, or follow from measured constants, ωB97M-V's values with no outer waters were 9.3 powers of ten off on average (185% of their mean size), with a mean error of +9.3. The other methods' average misses were: PBE0-D3(BJ) 10.0, r²SCAN-D4 10.1, LC-ωPBE-D3(BJ) 10.4, CCSD(T) 9.1 (on 188). Between like-charged cases that differ only in the ion or the ligand, the 2741 changes were off by 121% of their measured mean size, and 93% of the 1754 of a power of ten or more had the right sign. Within one oxidation state, the 2708 changes were off by 120% of their measured mean size, and 93% of the 1736 of a power of ten or more had the right sign. The check of ωB97M-V, whose marks were 2 powers of ten, 50% and 85%, was missed. For the 172 with a ligand that we class, like this one, as binding by two donors, the mean error was +9.8, with a standard deviation of 4.6. For the 47 with this case's charges, the mean error was +7.4, with a standard deviation of 4.2. For the 43 with this ion, the mean error was +9.3, with a standard deviation of 5.4. Too few have this ligand to give an error for those.", "log₁₀ K of binding": {"ωB97M-V": 7.5, "PBE0-D3(BJ)": 7.8, "r²SCAN-D4": 9.0, "LC-ωPBE-D3(BJ)": 7.3}, "agreement": "The 4 methods agree in sign, and span 1.7, or 23% of ωB97M-V's value. They share the structures and the model of the water, whose errors aren't in that spread.", "in_another_continuum": {"ωB97M-V in C-PCM": 12.5}}], "free_energy's_parts_kJ_per_mol": {"ωB97M-V energy in a vacuum": -598.6, "ωB97M-V SMD solvation": 534.4, "B3LYP-D4 nuclear motion, with spin and symmetry": 21.5, "total with no outer waters": -42.7, "ωB97M-V change to the model with outer waters": 30.3, "total with 12 outer waters": -12.4}, "species": [{"species": "[Ni(HO₂)(H₂O)₅]⁺", "spin": "triplet", "spins_tried": ["triplet"], "ωB97M-V_⟨S²⟩": 2.003, "coordination_number": 6, "shape": "octahedral", "opposite_each_other": ["H₂O and H₂O", "H₂O and H₂O", "H₂O and O of HO₂"], "bonds_to_the_centre": [{"donor": "O of HO₂", "B3LYP-D4_lengths_Å": [1.998], "ωB97M-V_bond_orders": [0.28]}, {"donor": "H₂O", "B3LYP-D4_lengths_Å": [2.103, 2.109, 2.113, 2.117, 2.119], "ωB97M-V_bond_orders": [0.16, 0.15, 0.15, 0.15, 0.14]}], "ωB97M-V_charges_e": {"Ni": 1.38, "HO₂": -0.76, "H₂O, on average": 0.08}, "ωB97M-V_spin_on_the_centre": 1.76, "the_ligands'_movable_protons_are_on": {"O": 1}, "most_positive_proton": {"on": "O", "ωB97M-V_charge_e": 0.433, "B3LYP-D4_bond_length_Å": 0.971}, "ωB97M-V_levels_eV": {"highest filled": -9.081, "lowest empty": 0.497}, "ωB97M-V_dipole_D": 10.33, "ωB97M-V_SMD_solvation_energy_kJ_per_mol": -377.0, "B3LYP-D4_zero_point_energy_kJ_per_mol": 368.1, "symmetry_number": 4, "searched": {"relaxations by the learned potential": 396, "constitutions ranked by DFT": 36, "forms that DFT began to relax": 8}, "other_forms": [{"form": "[Ni(HO₂)(H₂O)₄]⁺", "spin": "triplet", "shape": "square pyramidal", "donors": {"O of HO₂": 1, "H₂O": 4}, "the_ligands'_movable_protons_are_on": {"O": 1}, "free_energy_above_it_with_no_outer_waters_kJ_per_mol": {"ωB97M-V": 19.5, "PBE0-D3(BJ)": 14.2, "r²SCAN-D4": 20.4, "LC-ωPBE-D3(BJ)": 13.0}}], "its_clusters_with_outer_waters": [{"hydrogen_bonds_given_to_the_outer_waters": 10, "hydrogen_bonds_taken_from_them": 5, "ωB97M-V_charge_on_them_e": 0.28, "B3LYP-D4_bonds_to_the_centre_Å": {"O of HO₂": [2.042], "H₂O": [2.085, 2.097, 2.11, 2.119, 2.149]}, "ωB97M-V_chemical_potential_less_that_with_no_outer_waters_kJ_per_mol": -31.8}]}, {"species": "HO₂⁻", "spin": "singlet", "the_ligands'_movable_protons_are_on": {"O": 1}, "most_positive_proton": {"on": "O", "ωB97M-V_charge_e": 0.394, "B3LYP-D4_bond_length_Å": 0.971}, "ωB97M-V_most_negative_donor's_charge_e": -0.85, "ωB97M-V_levels_eV": {"highest filled": -8.121, "lowest empty": 1.699}, "ωB97M-V_dipole_D": 3.72, "ωB97M-V_SMD_solvation_energy_kJ_per_mol": -365.7, "B3LYP-D4_zero_point_energy_kJ_per_mol": 34.9, "symmetry_number": 1, "searched": {"relaxations by the learned potential": 88, "constitutions ranked by DFT": 1, "forms that DFT began to relax": 3}, "its_clusters_with_outer_waters": [{"hydrogen_bonds_given_to_the_outer_waters": 1, "hydrogen_bonds_taken_from_them": 5, "ωB97M-V_charge_on_them_e": -0.4, "ωB97M-V_chemical_potential_less_that_with_no_outer_waters_kJ_per_mol": -34.4}, {"hydrogen_bonds_given_to_the_outer_waters": 1, "hydrogen_bonds_taken_from_them": 5, "ωB97M-V_charge_on_them_e": -0.4, "ωB97M-V_chemical_potential_less_that_with_no_outer_waters_kJ_per_mol": -32.3}, {"hydrogen_bonds_given_to_the_outer_waters": 1, "hydrogen_bonds_taken_from_them": 4, "ωB97M-V_charge_on_them_e": -0.36, "ωB97M-V_chemical_potential_less_that_with_no_outer_waters_kJ_per_mol": -36.6}]}, {"species": "[Ni(HO₂)₂(H₂O)₄]", "spin": "triplet", "spins_tried": ["triplet"], "ωB97M-V_⟨S²⟩": 2.004, "coordination_number": 6, "shape": "octahedral", "opposite_each_other": ["H₂O and H₂O", "H₂O and H₂O", "O of HO₂ and O of HO₂"], "bonds_to_the_centre": [{"donor": "O of HO₂", "B3LYP-D4_lengths_Å": [2.02, 2.02], "ωB97M-V_bond_orders": [0.24, 0.24]}, {"donor": "H₂O", "B3LYP-D4_lengths_Å": [2.138, 2.138, 2.141, 2.141], "ωB97M-V_bond_orders": [0.15, 0.15, 0.14, 0.14]}], "ωB97M-V_charges_e": {"Ni": 1.36, "HO₂, on average": -0.78, "H₂O, on average": 0.05}, "ωB97M-V_spin_on_the_centre": 1.75, "the_ligands'_movable_protons_are_on": {"O": 2}, "most_positive_proton": {"on": "O", "ωB97M-V_charge_e": 0.428, "B3LYP-D4_bond_length_Å": 0.971}, "ωB97M-V_levels_eV": {"highest filled": -8.595, "lowest empty": 0.682}, "ωB97M-V_dipole_D": 6.08, "ωB97M-V_SMD_solvation_energy_kJ_per_mol": -177.5, "B3LYP-D4_zero_point_energy_kJ_per_mol": 346.8, "symmetry_number": 8, "searched": {"relaxations by the learned potential": 528, "constitutions ranked by DFT": 81, "forms that DFT began to relax": 12}, "other_forms": [{"form": "[Ni(HO₂)(H₂O₂)(OH)(H₂O)₃]", "spin": "triplet", "shape": "octahedral", "donors": {"OH of HO₂": 1, "OH of H₂O₂": 1, "H₂O": 3, "OH": 1}, "the_ligands'_movable_protons_are_on": {"O, bound to the centre": 2, "O": 1}, "free_energy_above_it_with_no_outer_waters_kJ_per_mol": {"ωB97M-V": 7.5, "PBE0-D3(BJ)": 2.0, "r²SCAN-D4": 0.6, "LC-ωPBE-D3(BJ)": 4.6}}, {"form": "[Ni(HO₂)₂(H₂O)₃]", "spin": "triplet", "shape": "square pyramidal", "donors": {"O of HO₂": 2, "H₂O": 3}, "the_ligands'_movable_protons_are_on": {"O": 2}, "free_energy_above_it_with_no_outer_waters_kJ_per_mol": {"ωB97M-V": 9.4, "PBE0-D3(BJ)": 3.9, "r²SCAN-D4": 9.7, "LC-ωPBE-D3(BJ)": 3.1}}], "B3LYP-D4_harmonic_wavenumbers_cm⁻¹": "44 48 65 103 112 123 138 142 152 161 175 202 217 238 250 273 280 292 296 299 308 407 415 431 441 448 454 534 540 549 562 820 825 887 888 1266 1268 1580 1581 1584 1587 3377 3380 3735 3736 3751 3752 3805 3806 3826 3828", "B3LYP-D4_atoms_Å": "Ni 0.000 0.000 0.000; O 2.838 -0.524 0.250; O 1.570 -0.929 0.867; O -1.611 2.293 -0.734; O -1.641 0.829 -0.837; O 1.293 0.531 -1.618; O 0.365 1.872 0.968; O -1.156 -0.672 1.673; O -0.560 -1.805 -1.006; H -0.774 -0.395 2.521; H 0.141 -2.468 -0.893; H 1.234 2.247 0.755; H 2.126 0.281 -1.146; H 3.182 0.144 0.867; H -1.293 2.571 -1.610; H -2.033 -0.257 1.646; H -0.289 2.377 0.424; H -0.638 -1.684 -1.966; H 1.346 1.488 -1.762", "forms_compared_with_outer_waters": {"about": "Each is from its own search, and as DFT left it. Their free energies are by ωB97M-V and the learned potential's vibrations, and are unsure by about 10 kJ/mol. ", "forms": [{"form": "[Ni(HO₂)₂(H₂O)₄]", "spin": "triplet", "shape": "octahedral", "donors": {"O of HO₂": 2, "H₂O": 4}, "the_ligands'_movable_protons_are_on": {"O": 2}, "free_energy_kJ_per_mol": 0}, {"form": "[Ni(HO₂)(H₂O₂)(OH)(H₂O)₃]", "spin": "triplet", "shape": "octahedral", "donors": {"OH of HO₂": 1, "OH of H₂O₂": 1, "H₂O": 3, "OH": 1}, "the_ligands'_movable_protons_are_on": {"O, bound to the centre": 2, "O": 1}, "free_energy_kJ_per_mol": 27}]}, "its_clusters_with_outer_waters": [{"hydrogen_bonds_given_to_the_outer_waters": 8, "hydrogen_bonds_taken_from_them": 8, "ωB97M-V_charge_on_them_e": -0.07, "B3LYP-D4_bonds_to_the_centre_Å": {"O of HO₂": [2.063, 2.063], "H₂O": [2.116, 2.119, 2.12, 2.138]}, "ωB97M-V_chemical_potential_less_that_with_no_outer_waters_kJ_per_mol": -45.0}], "the_first_cluster's_B3LYP-D4_atoms_Å": "Ni 0.000 0.000 0.000; O 2.565 -0.622 1.312; O 1.151 -0.959 1.418; O -1.007 2.477 -1.220; O -1.073 1.036 -1.425; O 1.794 0.378 -1.063; O 0.097 1.796 1.115; O -1.716 -0.605 1.089; O -0.337 -1.764 -1.160; H -1.795 -0.064 1.910; H 0.011 -2.517 -0.617; H 1.007 2.024 1.426; H 2.453 0.150 -0.373; H 2.614 0.274 1.732; H -1.959 2.754 -1.288; H -2.506 -0.383 0.544; H -0.194 2.446 0.440; H 0.238 -1.724 -1.967; H 1.887 1.341 -1.300; O 2.529 1.947 2.265; H 3.281 2.538 2.111; H 2.386 1.910 3.248; O 1.678 2.937 -1.875; H 0.717 2.969 -1.685; H 1.719 2.802 -2.851; O 0.569 -0.654 3.945; H 0.802 -0.821 2.973; H 0.532 -1.520 4.376; O -1.508 1.056 3.287; H -0.854 0.442 3.691; H -0.972 1.544 2.626; O -0.538 0.693 -3.944; H -1.368 0.617 -4.437; H -0.788 0.835 -2.971; O 0.853 -3.440 0.612; H 0.262 -3.897 1.229; H 1.031 -2.541 1.028; O -2.910 -2.259 -2.121; H -3.240 -3.066 -1.699; H -1.997 -2.142 -1.767; O 1.962 1.490 4.859; H 1.447 0.677 4.624; H 1.311 2.104 5.231; O 1.511 2.375 -4.586; H 0.750 1.759 -4.442; H 2.232 1.811 -4.904; O -3.697 2.945 -1.356; H -4.010 3.220 -2.232; H -3.935 1.996 -1.287; O -3.507 0.188 -0.880; H -3.562 -0.668 -1.357; H -2.601 0.531 -1.143; O 1.314 -1.243 -3.274; H 0.653 -0.648 -3.696; H 1.722 -0.664 -2.594"}], "run_times": ["a search by a learned potential (OrbMol-v2, with a cheap continuum), with single points by B3LYP-D4 in C-PCM water in PySCF, 4 runs (3 to 19 atoms): 18 to 738 s each on 8 vCPUs (AMD EPYC, Intel Xeon).", "relaxation of the likeliest forms by B3LYP-D4 in C-PCM water, in PySCF, 7 runs (16 to 19 atoms): 101 to 1,338 s each on 8 vCPUs (AMD EPYC, Intel Xeon).", "a search by a learned potential (OrbMol-v2, with a cheap continuum), with single points and forces by B3LYP-D4 in C-PCM water in PySCF, 4 runs (19 atoms): 361 to 1,170 s each on 8 vCPUs (AMD EPYC, Intel Xeon).", "relaxation of the likeliest forms by B3LYP-D4 in C-PCM water, in PySCF, 2 runs (3 atoms): 17 to 31 s each on 4 vCPUs (AMD EPYC).", "vibrations by B3LYP-D4 in C-PCM water, in PySCF, 2 runs (3 atoms): 5 to 7 s each on 4 vCPUs (AMD EPYC).", "def2-TZVPD single points in PySCF, in four functionals in SMD water, and in ωB97M-V also in C-PCM and a vacuum, 14 runs (3 to 19 atoms): 11 to 779 s each on 4 vCPUs (AMD EPYC, Intel Xeon).", "vibrations by B3LYP-D4 in C-PCM water, in PySCF, 5 runs (16 to 19 atoms): 279 to 447 s each on 16 vCPUs (AMD EPYC).", "a search of outer waters by a learned potential (OrbMol-v2, with a cheap continuum), 6 runs (39 to 55 atoms): 526 to 1,128 s each on 32 vCPUs (AMD EPYC, Intel Xeon).", "relaxation with outer waters by B3LYP-D4 in C-PCM water, in PySCF, 6 runs (39 to 55 atoms): 289 to 1,163 s each on 16 vCPUs (AMD EPYC, Intel Xeon).", "vibrations with outer waters by B3LYP-D4 in C-PCM water, in PySCF, 9 runs (39 to 55 atoms): 663 to 2,728 s each on 32 vCPUs (AMD EPYC, Intel Xeon).", "def2-TZVPD single points in PySCF, in three functionals in SMD water (55 atoms): 1,547 s on 16 vCPUs (Intel Xeon).", "def2-TZVPD single points in PySCF, in three functionals in SMD water, 3 runs (39 atoms): 1,070 to 1,214 s each on 8 vCPUs (AMD EPYC).", "def2-TZVPD single points in PySCF, in three functionals in SMD water, 2 runs (55 atoms): 876 to 1,118 s each on 32 vCPUs (AMD EPYC, Intel Xeon)."]}